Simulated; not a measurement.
{"formula": "LiTlSr2Br6", "space_group": "R3", "property": "band gap", "method": {"name": "HSE06, without phonons or spin–orbit coupling, but for the values that name the coupling", "program": "dft", "known_error": "In our tests on ten halides of Tl or Pb, HSE06 without spin–orbit coupling missed the measured gap by 0.3 eV on average, either way."}, "notes": ["HSE06's band edges were sought on its k-mesh, at points where the ground state's bands lie at or near their edges, and where its own levels pointed to a narrower gap. So a place that symmetry doesn't fix is usually taken from those bands, and is only rough.", "The change that spin–orbit coupling makes to the gap is from HSE06 made self-consistent with it.", "In our tests on five halides of Tl or Pb, HSE06's gap with the coupling was 0.4 to 1.0 eV narrower than the measured one.", "Coordinates of k are in the reciprocal axes of the conventional cell."], "values": {"band_gap_eV": 4.8, "gap_type": "indirect, but nearly direct", "valence_top_at": "near k = (0.06, 0.18, 1.39)", "conduction_bottom_at": "zone-boundary point k = (0, 0, 1.5)", "least_direct_gap_eV": 4.82, "least_direct_gap_at": "zone-boundary point k = (0, 0, 1.5)", "band_gap_with_spin_orbit_eV": 4.55, "gap_type_with_spin_orbit": "indirect", "least_direct_gap_with_spin_orbit_eV": 4.58}, "structure": {"cell": {"a": 7.596, "c": 20.472}, "sites": [["Li", "3a", 0, 0, 0], ["Tl", "3a", 0, 0, 0.4845], ["Sr", "3a", 0, 0, 0.1946], ["Sr", "3a", 0, 0, 0.6813], ["Br", "9b", 0.0256, 0.3449, 0.5964], ["Br", "9b", 0.0624, 0.6952, 0.7555]], "relaxed_in": "r²SCAN+rVV10", "starting_structure": "a calculated one from the Alexandria database"}, "ground_state": {"method": "r²SCAN+rVV10", "program": "dft", "energy_above_hull_meV_per_atom": 81, "band_gap_eV": 4.27, "band_gap_with_spin_orbit_eV": 4.02, "magnetic_order": "none"}, "notes_on_the_results": {"notes": ["At their nearest, the two edges' k-points lie 0.21 Å⁻¹ apart."]}, "run_times": {"this_property": ["HSE06 single point with band energies, 2 runs (10 atoms, 16 k-points): 26 s (bands at 3 k-points) and 31 s (bands at 4 k-points) on 16 vCPUs (Intel Xeon).", "HSE06+SOC single point with band energies (10 atoms, 16 k-points, bands at 4 k-points): 4.4 min on 16 vCPUs (Intel Xeon).", "Together these used 86 vCPU-minutes."]}}